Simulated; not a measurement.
{"formula": "Li5Sn2", "space_group": "R-3m", "property": "plasma frequency and Fermi velocity", "method": {"name": "r²SCAN", "program": "The DFT code and BoltzTraP2 26.3.1", "known_error": "In our tests on 28 metals, its plasma frequencies missed the measured ones by 13% in the median and were mostly too high, most of all in the magnets Fe and FeSn, at 1.7 and 2.6 times the measured."}, "notes": ["BoltzTraP2 interpolated the bands from 168 irreducible k-points. The sums over the Fermi surface are at 300 K, without spin–orbit coupling. The plasma frequency is Drude's, unscreened. All electrons are taken to have one mean free path λ, which isn't calculated. Correlations that make electrons heavier are left out."], "structure": {"cell": {"a": 4.713, "c": 19.692}, "sites": [["Li", "3a", 0, 0, 0], ["Li", "6c", 0, 0, 0.1455], ["Li", "6c", 0, 0, 0.2865], ["Sn", "6c", 0, 0, 0.4269]], "relaxed_in": "r²SCAN", "starting_structure": "a measured one from the Crystallography Open Database"}, "values": {"plasma_frequency_eV": 4.24, "rms_fermi_velocity_1e5_m_per_s": 8.93, "resistivity_times_mean_free_path_1e-16_ohm_m2": 25.0, "lowest_plasma_frequency_eV": 3.89, "highest_plasma_frequency_eV": 4.4, "resistivity_times_mean_free_path_along_best_axis_1e-16_ohm_m2": 23.7, "resistivity_times_mean_free_path_along_worst_axis_1e-16_ohm_m2": 28.2}, "ground_state": {"method": "r²SCAN", "program": "dft", "energy_above_hull_meV_per_atom": 0, "magnetic_order": "none"}, "notes_on_the_results": {"notes": ["The plasma frequency is 4.40 eV in the ab plane and 3.89 along c, with a root mean square of 4.24. On their own k-mesh, these sums have 0.16 states per eV and atom at the Fermi level.", "The resistivity times λ is 23.7 × 10⁻¹⁶ Ω m² in the ab plane and 28.2 along c, with a harmonic mean of 25.0."]}, "run_times": {"this_property": ["r²SCAN single point with band energies, 2 runs (7 atoms, 392 k-points): 8 s (bands at 72 k-points) and 11 s (bands at 168 k-points) on 4 vCPUs (AMD EPYC).", "r²SCAN single point with band energies (7 atoms, 392 k-points, bands at 320 k-points): 7 s on 16 vCPUs (AMD EPYC).", "BoltzTraP2, band interpolation and Boltzmann transport, 2 runs (7 atoms, 4 bands): 8 s (72 irreducible k-points) and 9 s (168 irreducible k-points) on 4 vCPUs (Intel Xeon).", "Together these used 4.3 vCPU-minutes."]}}